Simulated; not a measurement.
{"formula": "TiVWMn", "space_group": "F-43m", "property": "magnetocrystalline anisotropy and orbital moments", "method": {"name": "r²SCAN with spin–orbit coupling, by second variation with a local stand-in for r²SCAN's exchange–correlation kernel in the spins' response", "program": "dft", "known_error": "We haven't tested its orbital moments against measurements."}, "notes": ["Orbital moments are means over a site's atoms, within atomic spheres, in second variation, and positive where parallel to the atom's spin.", "The finest k-mesh has 729 points, with 44 empty bands and a smearing of 0.1 eV.", "The remaining notes are on the crystal's structure and ground state.", "r²SCAN can give a metal moments that are too large, or that the real one lacks, and can choose the wrong order."], "values": {"anisotropy_constant_MJ_per_m3": null, "spin_magnetisation_T": 0.37, "orbital_moments_μB": {"spins along a": {"Ti": -0.007, "V": -0.043, "W": -0.028, "Mn": 0.007}}}, "structure": {"cell": {"a": 6.071}, "sites": [["Ti", "4a", 0, 0, 0], ["V", "4c", 0.25, 0.25, 0.25], ["W", "4b", 0.5, 0.5, 0.5], ["Mn", "4d", 0.75, 0.75, 0.75]], "relaxed_in": "r²SCAN", "starting_structure": "a calculated one from the Alexandria database"}, "ground_state": {"method": "r²SCAN", "program": "dft", "energy_above_hull_meV_per_atom": 126, "magnetic_order": "ferromagnetic"}, "notes_on_the_results": {"notes": ["Spin–orbit coupling is added to the collinear state by second variation. In r²SCAN the spin moments within atomic spheres are Ti −0.10, V 1.19, W −0.35, Mn 1.02 μB.", "The crystal and its order are cubic, so to second order in the coupling no direction is favoured. The fourth-order constant that is left isn't calculated. In a metal it is usually some hundredths of a MJ/m³, but can be much more where an atom has a large orbital moment."]}, "run_times": {"this_property": ["r²SCAN single point with force-theorem magnetic anisotropy (4 atoms, 9×9×9 k-mesh, spin-polarised): 22 s on 4 vCPUs (Intel Xeon)."]}}